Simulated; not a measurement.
{"formula": "AgGaTeS", "space_group": "I2_12_12_1", "property": "electronic permittivity and Born charges", "method": {"name": "HSE06 perturbation theory, with the ions held, on the structure from r²SCAN+rVV10", "program": "dft", "known_error": "In our tests of HSE06 on 19 crystals without moments, the electronic permittivity was typically 2% from the measured one, and at worst 35% too low."}, "notes": ["Those differ slightly, which adds to the error of any difference between the runs, and can by itself fail a check.", "The indices and the reflectance, at normal incidence, hold well below the gap and above the vibrations, and the polarisability is by Clausius and Mossotti's relation. A single permittivity is a mean over directions, and the single index and the reflectance follow from the mean electronic permittivity. The principal indices are listed lowest first, and the birefringence is their spread.", "Tensors have x along a and y in the plane of a and b, and a Born tensor is that of the atom at its site's listed position, with a row for each direction of the field.", "The structure's stability wasn't tested in HSE06.", "The values leave out spin–orbit coupling.", "The remaining notes are on the crystal's structure and ground state.", "r²SCAN+rVV10 puts Cu's and Ag's filled d levels too high, so such a compound's gap is typically 0.6 to 1.1 eV too narrow, and can close."], "caution": "Some of these results are doubtful; see the notes after them.", "structure": {"cell": {"a": 5.803, "b": 6.272, "c": 11.094}, "sites": [["Ag", "4c", 0, 0.25, 0.0898], ["Ga", "4c", 0, 0.25, 0.6168], ["Te", "4a", 0.2521, 0, 0.25], ["S", "4b", 0.25, 0.5513, 0]], "relaxed_in": "r²SCAN+rVV10", "starting_structure": "a calculated one from the Open Quantum Materials Database"}, "values": {"electronic_permittivity": 7.25, "refractive_index": 2.69, "principal_refractive_indices": [2.666, 2.683, 2.731], "birefringence": 0.065, "reflectance_below_the_gap": 0.21, "electronic_polarisability_Å3_per_formula_unit": 16.3, "electronic_permittivity_tensor": [[7.1, 0, 0], [0, 7.46, 0], [0, 0, 7.2]], "born_charges_e": [{"site": "Ag", "mean": 1.15, "tensor": [[1.16, 0.14, 0], [0.06, 1.25, 0], [0, 0, 1.03]]}, {"site": "Ga", "mean": 2.72, "tensor": [[2.63, 0.28, 0], [-0.3, 2.7, 0], [0, 0, 2.84]]}, {"site": "Te", "mean": -1.54, "tensor": [[-1.21, 0, 0], [0, -1.74, -0.53], [0, -0.39, -1.67]]}, {"site": "S", "mean": -2.33, "tensor": [[-2.59, 0, -0.79], [0, -2.21, 0], [-0.79, 0, -2.2]]}]}, "ground_state": {"method": "r²SCAN+rVV10", "program": "dft", "energy_above_hull_meV_per_atom": 34, "magnetic_order": "none"}, "notes_on_the_results": {"notes": ["The field's first k-mesh was too coarse, so HSE06's response is from a finer one.", "Where the gap without exact exchange is narrow or closed, as it is here, HSE06's electronic permittivity can be far off."]}, "run_times": {"this_property": ["HSE06 single point (8 atoms, 48 k-points): 29 s on 16 vCPUs (AMD EPYC).", "HSE06 DFPT permittivity and Born charges with their ground state (8 atoms, 48 k-points): 16 min on 16 vCPUs (AMD EPYC).", "HSE06 DFPT permittivity and Born charges with their ground state (8 atoms, 6×6×6 k-mesh, 6×6×6 k-mesh for the field's response in a reduced basis, 10×10×10 k-mesh for the sum of the electric susceptibility, 2×2×2 k-mesh for the exact exchange in that response): 7.4 h on 32 vCPUs (AMD EPYC).", "r²SCAN DFPT permittivity and Born charges with their ground state (8 atoms, 48 k-points): 3.0 min on 4 vCPUs (AMD EPYC).", "r²SCAN DFPT permittivity and Born charges with their ground state (8 atoms, 128 k-points, 432-point k-mesh for the density and further k-points of its own for the field's response): 66 s on 16 vCPUs (AMD EPYC).", "Together these used 241 vCPU-hours."]}}